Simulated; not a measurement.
{"formula": "Cd3ZnO4", "space_group": "Pmn2_1", "property": "point defect", "of": {"defect": "F on O's site", "site": ["O", "2a", 0, 0.8259, 0.1433]}, "method": {"name": "r²SCAN supercell at one k-point, searched from several starting structures in PBEsol, relaxed in VASP, given its energies by single points in our DFT code, corrected for its size, and set against HSE06's band edges", "program": "VASP 6.6.1 for the supercells' structures, with our DFT code for their energies, our DFT code for the band edges and the permittivity, and pydefect 0.10.1 for the correction", "known_error": "Twenty donors' levels were 0.15 eV from measured ones on average, but the seven deeper than 0.1 eV were 0.4 off and the worst 1.4; formation energies were 0.5 eV off for Schottky and Frenkel pairs, nearly all in halides, and a like calculation of neutral oxygen vacancies was 0.8 eV off. All those tests but the oxygen vacancies' had VASP's energies for the supercells, and not our DFT code's. The cells weren't relaxed again in our DFT code, which would usually change the energies only slightly."}, "notes": ["Charges from +1 to −1 were calculated, in a supercell of 64 atoms whose images lie 10.9 Å apart. There, at one mean-value k-point, away from Γ, VASP relaxed 13 defect structures with PBEsol, and then, with r²SCAN, the best at each charge that the defect held. A relaxation stops, often at its first step in the second functional, once it is predicted to gain under 4 meV more in the first or 8 meV in the second, and that gain is counted. One that runs out of steps may have up to 50 meV left. The size correction (after Kumagai and Oba) uses a static permittivity of 10.8 to 11.8 by axis, from our DFT code's perturbation theory with r²SCAN. That functional gives this crystal a direct gap of only 0.27 eV, so the permittivity is a rough one, from a coarse k-mesh that avoids the points of high symmetry. Of three sites it is on the one that is lowest at a charge of +1, by 0.03 and 0.03 eV in PBEsol. Its other charges were started only there, and on another site its levels may differ.", "Only the nearest neighbours are listed, so longer bonds may be left out.", "The remaining notes are on the crystal's structure and ground state.", "The gap of an oxide of Zn, Cd, In or tetravalent Sn in r²SCAN is often half the real one."], "caution": "Some of these results are doubtful; see the notes after them.", "values": {"host_band_gap_eV": 1.3, "stable_charges": [1, 0], "transition_levels": [{"charges": "+1/0", "above_valence_band_eV": 1.29, "below_conduction_band_eV": 0.01, "kind": "shallow donor"}], "formation_energy_with_fermi_level_at_valence_band_top_eV": {"+1": -1.81, "0": -0.52}, "formation_energy_with_fermi_level_in_mid_gap_eV": -1.16, "growth_for_these_energies": {"favours_the_defect": "most", "chemical_potentials_from_elements_at_0_K_eV": {"F": -3.75, "O": -2.51}, "in_equilibrium_with": ["the phases into which the crystal would decompose, in its place", "elemental Cd", "solid CdO from the Materials Project", "solid Cd₄OF₆ from the Materials Project"]}}, "structure": {"cell": {"a": 7.052, "b": 6.117, "c": 5.57}, "sites": [["Cd", "2a", 0, 0.1581, 0], ["Cd", "4b", 0.2477, 0.3307, 0.498], ["Zn", "2a", 0, 0.8292, 0.4963], ["O", "2a", 0, 0.1361, 0.6028], ["O", "2a", 0, 0.8259, 0.1433], ["O", "4b", 0.233, 0.6771, 0.6003]], "relaxed_in": "r²SCAN", "starting_structure": "a calculated one from the Alexandria database"}, "ground_state": {"method": "r²SCAN", "program": "our DFT code", "energy_above_hull_meV_per_atom": 62, "magnetic_order": "none"}, "notes_on_the_results": {"notes": ["Its formation energy is below zero at every Fermi level, so either the crystal takes up this defect in bulk, or a competing phase that would limit it isn't listed.", "Aligned by the mean electrostatic potential, HSE06's valence-band top lies 0.73 eV below r²SCAN's, and its conduction-band bottom 0.31 eV above r²SCAN's, whose gap is 0.26 eV with the supercell's settings. Unless it is said below, a deep level stays put while those edges move, so its depth changes by that edge's shift.", "The formation energies and levels are from single points in our DFT code with r²SCAN, at the same k-point, on the structures that VASP relaxed: the perfect cell's and the defect's at charges of +1 and −1. The elements' energies are our DFT code's too, as the chemical potentials are. The structures, the spins, the orbitals that decide which states count and the band masses are VASP's. So are r²SCAN's own gap and band edges above.", "The level (+1/0) is shallow: no deeper state of its electron was found by a search that began in PBEsol, and a hydrogen-like model with a calculated band mass of 0.11 free-electron masses binds it by roughly 0.012 eV.", "At a charge of +1, it has 1 Zn at 2.14 Å and 3 Cd at 2.35 Å, where O had 1 Zn at 1.97 Å and 3 Cd at 2.18 Å.", "These energies put the crystal 62 meV per atom above its competing phases of other formulas, so it is taken as level with them, which narrows the chemical potentials' range or fixes them.", "At a charge of −1 the extra electrons spread widely from each of the search's usual starting structures that settled in PBEsol, whose conduction band lies too low. So four distorted starting structures were relaxed again at a k-point where that band lies 0.90 eV higher. The lowest structure that kept those electrons localised was relaxed in r²SCAN at the usual k-point, and kept them there too.", "These numbers aren't settled, and are only for information. With the Fermi level at the valence-band top, the formation energy came out at 2.95 eV at a charge of −1.", "F₂ and O₂ are taken as no richer than at 1000 K and 1 bar, and all else is at 0 K. No growth is in equilibrium with so unstable a crystal. Its own atoms' chemical potentials are on average 0.06 eV higher than those that are used, and one element's may be many times that, which would shift the formation energies, but not the levels."]}, "run_times": {"this_property": ["Our DFT code, r²SCAN single point (16 atoms, 48 k-points): 9 s on 4 vCPUs (AMD EPYC 9R45).", "Our DFT code, HSE06 single point (16 atoms, 64 k-points): 3.6 min on 16 vCPUs (AMD EPYC 7R43).", "Our DFT code, r²SCAN single point with band energies (16 atoms, 72 k-points, bands at 4 k-points): 23 s on 4 vCPUs (Intel Xeon 6975P-C).", "Our DFT code, r²SCAN DFPT permittivity and Born charges with their ground state (16 atoms, 36 k-points): 8.4 min on 4 vCPUs (AMD EPYC 9R45).", "Our DFT code, r²SCAN DFPT Γ-point phonons with their ground state (16 atoms, 36 k-points): 23 min on 16 vCPUs (AMD EPYC).", "pydefect, finite-size charge corrections, 13 runs: 1 to 3 s each on 4 vCPUs (AMD EPYC), summing to 28 s.", "Our DFT code, r²SCAN single point, 3 runs (64 atoms, 1 k-point): from 22 s to 51 s (both of those: charged cell) on 4 vCPUs (Intel Xeon), summing to 1.9 min.", "Its runs, timed or not, include those on the perfect crystal, and any on an element, but not those behind its hull of competing phases."]}}